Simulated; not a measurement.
{"series": "Permittivity and gap: perovskite SrTiO₃ with 1 Hf for Ti in 4 formula units, as a (hkl) film at 0% biaxial strain", "what_changes": "the film's plane", "about": "These values are gathered from the members' own records, and the series may have further members that aren't given here. A pair of members is compared in the methods that have both. The methods disagree on it if two put it in opposite orders, each by more than any stated margin, and it's otherwise too close to tell if one is within that margin. Signs are counted likewise. A percentage is null where the mean size is within the margin. Agreement between methods doesn't show that they're right.", "quantities": [{"quantity": "1000 over the static permittivity normal to the film", "methods_and_checks": ["DFT in VASP at 0 K, in small ordered cells, from structures that the learned potential PET-MAD proposed. Each functional has its own relaxations. A ferroelectric cell's permittivity is that of one frozen domain. So a dopant or strain that makes it more polar can lower it here, and yet raise it at room temperature, by bringing the Curie point nearer. No such permittivity has a check against measurements. Of the checks against measurements that bear on such cells, r²SCAN+rVV10 passed 2 and missed 4, as the members' records say. It missed the check of changes with doping and alloying. A doped cell is one arrangement in one shape of cell, either of which can decide the sign of a change. Undoped SrTiO₃ is slightly ferroelectric here in r²SCAN+rVV10 and PBEsol, but not in the LDA, so a change that undoes this can raise its permittivity. The real crystal isn't polar even when cold, because of its ions' quantum motion, which is left out here."], "members": [{"member": "(001)", "note": "By formal charges, its ions' shifts give a polarisation in µC/cm² of 12.2 in r²SCAN+rVV10, 15.1 in PBEsol and 11.1 in the LDA. Its own record lists a doubt.", "r²SCAN+rVV10": 19.4, "PBEsol": 19.4, "LDA": 15.8}, {"member": "(110)", "note": "By formal charges, its ions' shifts give a polarisation in µC/cm² of 11.2 in r²SCAN+rVV10, 14 in PBEsol and 9.3 in the LDA. Its own record lists a doubt.", "r²SCAN+rVV10": 10.7, "PBEsol": 12.1, "LDA": 6.2}, {"member": "(111)", "note": "By formal charges, its ions' shifts give a polarisation in µC/cm² of 10.7 in r²SCAN+rVV10, 13.6 in PBEsol and 9.3 in the LDA. Its own record lists a doubt.", "r²SCAN+rVV10": 9.6, "PBEsol": 12.8, "LDA": 5.9}], "agreement": {"margin": 0.4, "all methods": {"on_each_member's_sign": {"agree": 3, "disagree": 0}, "on_each_pair's_order": {"agree": 2, "disagree": 1}}, "PBEsol against r²SCAN+rVV10": {"on_each_member's_sign": {"agree": 3, "disagree": 0}, "on_each_pair's_order": {"agree": 2, "disagree": 1}, "mean_difference": 1.53, "mean_absolute_difference_as_percent_of_the_mean_size": 11.6, "mean_absolute_difference_in_changes_between_members_as_percent_of_their_mean_size": 32.7}, "LDA against r²SCAN+rVV10": {"on_each_member's_sign": {"agree": 3, "disagree": 0}, "on_each_pair's_order": {"agree": 2, "disagree": 0, "too_close_to_tell": 1}, "mean_difference": -3.93, "mean_absolute_difference_as_percent_of_the_mean_size": 29.7, "mean_absolute_difference_in_changes_between_members_as_percent_of_their_mean_size": 9.2}}}, {"quantity": "1000 over the mean static permittivity", "methods_and_checks": ["DFT in VASP at 0 K, in small ordered cells, from structures that the learned potential PET-MAD proposed. Each functional has its own relaxations. A ferroelectric cell's permittivity is that of one frozen domain. So a dopant or strain that makes it more polar can lower it here, and yet raise it at room temperature, by bringing the Curie point nearer. No such permittivity has a check against measurements. Of the checks against measurements that bear on such cells, r²SCAN+rVV10 passed 2 and missed 4, as the members' records say. It missed the check of changes with doping and alloying. A doped cell is one arrangement in one shape of cell, either of which can decide the sign of a change. Undoped SrTiO₃ is slightly ferroelectric here in r²SCAN+rVV10 and PBEsol, but not in the LDA, so a change that undoes this can raise its permittivity. The real crystal isn't polar even when cold, because of its ions' quantum motion, which is left out here."], "members": [{"member": "(001)", "note": "By formal charges, its ions' shifts give a polarisation in µC/cm² of 12.2 in r²SCAN+rVV10, 15.1 in PBEsol and 11.1 in the LDA. Its own record lists a doubt.", "r²SCAN+rVV10": 11.8, "PBEsol": 13.4, "LDA": 8.7}, {"member": "(110)", "note": "By formal charges, its ions' shifts give a polarisation in µC/cm² of 11.2 in r²SCAN+rVV10, 14 in PBEsol and 9.3 in the LDA. Its own record lists a doubt.", "r²SCAN+rVV10": 11.0, "PBEsol": 12.7, "LDA": 7.7}, {"member": "(111)", "note": "By formal charges, its ions' shifts give a polarisation in µC/cm² of 10.7 in r²SCAN+rVV10, 13.6 in PBEsol and 9.3 in the LDA. Its own record lists a doubt.", "r²SCAN+rVV10": 8.4, "PBEsol": 11.5, "LDA": 5.9}], "agreement": {"margin": 0.3, "all methods": {"on_each_member's_sign": {"agree": 3, "disagree": 0}, "on_each_pair's_order": {"agree": 3, "disagree": 0}}, "PBEsol against r²SCAN+rVV10": {"on_each_member's_sign": {"agree": 3, "disagree": 0}, "on_each_pair's_order": {"agree": 3, "disagree": 0}, "mean_difference": 2.13, "mean_absolute_difference_as_percent_of_the_mean_size": 20.5, "mean_absolute_difference_in_changes_between_members_as_percent_of_their_mean_size": 44.1}, "LDA against r²SCAN+rVV10": {"on_each_member's_sign": {"agree": 3, "disagree": 0}, "on_each_pair's_order": {"agree": 3, "disagree": 0}, "mean_difference": -2.97, "mean_absolute_difference_as_percent_of_the_mean_size": 28.5, "mean_absolute_difference_in_changes_between_members_as_percent_of_their_mean_size": 23.5}}}, {"quantity": "the permittivity between fields of ±1 MV/cm normal to the film", "methods_and_checks": ["DFT in VASP at 0 K, in small ordered cells, from structures that the learned potential PET-MAD proposed. Each functional has its own relaxations. Of the checks against measurements that bear on such cells, r²SCAN+rVV10 passed none and missed 1, as the members' records say. A doped cell is one arrangement in one shape of cell, either of which can decide the sign of a change."], "members": [{"member": "(001)", "note": "The field switches it in the LDA. Its own record lists a doubt.", "r²SCAN+rVV10": 57.2, "PBEsol": 54.2, "LDA": 191.0}, {"member": "(110)", "note": "The field switches it in every functional. Its own record lists a doubt.", "r²SCAN+rVV10": 207.0, "PBEsol": 232.0, "LDA": 208.0}, {"member": "(111)", "note": "The field switches it in r²SCAN+rVV10 and PBEsol. Its own record lists a doubt.", "r²SCAN+rVV10": 154.0, "PBEsol": 169.0, "LDA": 137.0}], "agreement": {"margin": 6.2, "all methods": {"on_each_member's_sign": {"agree": 3, "disagree": 0}, "on_each_pair's_order": {"agree": 2, "disagree": 1}}, "PBEsol against r²SCAN+rVV10": {"on_each_member's_sign": {"agree": 3, "disagree": 0}, "on_each_pair's_order": {"agree": 3, "disagree": 0}, "mean_difference": 12.3, "mean_absolute_difference_as_percent_of_the_mean_size": 10.3, "mean_absolute_difference_in_changes_between_members_as_percent_of_their_mean_size": 18.7}, "LDA against r²SCAN+rVV10": {"on_each_member's_sign": {"agree": 3, "disagree": 0}, "on_each_pair's_order": {"agree": 2, "disagree": 1}, "mean_difference": 39.3, "mean_absolute_difference_as_percent_of_the_mean_size": 36.3, "mean_absolute_difference_in_changes_between_members_as_percent_of_their_mean_size": 100.7}}}, {"quantity": "the gap, in eV", "methods_and_checks": ["DFT in VASP at 0 K, in small ordered cells, from structures that the learned potential PET-MAD proposed. Each functional has its own relaxations, but for the hybrids and any G₀W₀, which are on the r²SCAN+rVV10 structures. Of the checks against measurements that bear on such cells, HSE06 passed 1 and missed none, as the members' records say. A doped cell is one arrangement in one shape of cell, either of which can decide the sign of a change."], "members": [{"member": "(001)", "note": "Its own record lists a doubt.", "r²SCAN+rVV10": 2.65, "PBEsol": 2.35, "LDA": 2.19, "HSE06": 3.79, "dielectric-dependent hybrid": 3.9}, {"member": "(110)", "note": "Its own record lists a doubt.", "r²SCAN+rVV10": 2.65, "PBEsol": 2.34, "LDA": 2.17, "HSE06": 3.78, "dielectric-dependent hybrid": 3.89}, {"member": "(111)", "note": "Its own record lists a doubt.", "r²SCAN+rVV10": 2.57, "PBEsol": 2.27, "LDA": 2.11, "HSE06": 3.71, "dielectric-dependent hybrid": 3.8}], "agreement": {"margin": 0.02, "all methods": {"on_each_member's_sign": {"agree": 3, "disagree": 0}, "on_each_pair's_order": {"agree": 2, "disagree": 0, "too_close_to_tell": 1}}, "PBEsol against r²SCAN+rVV10": {"on_each_member's_sign": {"agree": 3, "disagree": 0}, "on_each_pair's_order": {"agree": 2, "disagree": 0, "too_close_to_tell": 1}, "mean_difference": -0.303, "mean_absolute_difference_as_percent_of_the_mean_size": 11.6, "mean_absolute_difference_in_changes_between_members_as_percent_of_their_mean_size": 12.5}, "LDA against r²SCAN+rVV10": {"on_each_member's_sign": {"agree": 3, "disagree": 0}, "on_each_pair's_order": {"agree": 2, "disagree": 0, "too_close_to_tell": 1}, "mean_difference": -0.467, "mean_absolute_difference_as_percent_of_the_mean_size": 17.8, "mean_absolute_difference_in_changes_between_members_as_percent_of_their_mean_size": 25.0}, "HSE06 against r²SCAN+rVV10": {"on_each_member's_sign": {"agree": 3, "disagree": 0}, "on_each_pair's_order": {"agree": 2, "disagree": 0, "too_close_to_tell": 1}, "mean_difference": 1.14, "mean_absolute_difference_as_percent_of_the_mean_size": 43.3, "mean_absolute_difference_in_changes_between_members_as_percent_of_their_mean_size": 12.5}, "dielectric-dependent hybrid against r²SCAN+rVV10": {"on_each_member's_sign": {"agree": 3, "disagree": 0}, "on_each_pair's_order": {"agree": 2, "disagree": 0, "too_close_to_tell": 1}, "mean_difference": 1.24, "mean_absolute_difference_as_percent_of_the_mean_size": 47.3, "mean_absolute_difference_in_changes_between_members_as_percent_of_their_mean_size": 25.0}}}]}